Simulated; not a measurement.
{"formula": "SrB2O4", "space_group": "Pbcn", "property": "point defect", "of": {"defect": "Li on Sr's site"}, "method": {"name": "r²SCAN supercell at one k-point, searched from several starting structures in PBEsol, corrected for its size, and set against HSE06's band edges", "program": "VASP 6.6.1, with our DFT code for the band edges and the permittivity, and pydefect 0.10.1 for the correction", "known_error": "Twenty-four acceptors' levels were 0.26 eV from measured ones on average, and mostly too deep; formation energies were 0.5 eV off for Schottky and Frenkel pairs, nearly all in halides, and a like calculation of neutral oxygen vacancies was 0.8 eV off."}, "notes": ["Charges from +1 to −1 were calculated, in a supercell of 112 atoms whose images lie 10.9 Å apart. There, at one mean-value k-point, away from Γ, VASP relaxed eight defect structures with PBEsol, and then, with r²SCAN, the best at each charge that the defect held. A relaxation stops, often at its first step in the second functional, once it is predicted to gain under 4 meV more in the first or 8 meV in the second, and that gain is counted. One that runs out of steps may have up to 50 meV left. The size correction (after Kumagai and Oba) uses a static permittivity of 5.4 to 7.4 by axis.", "Only the nearest neighbours are listed, so longer bonds may be left out.", "The remaining notes are on the crystal's structure and ground state.", "A real form can lie above another if it is made at high pressure or temperature. DFT can also misrank two forms, as r²SCAN puts rutile above anatase, and hcp Co above bcc.", "The gap in r²SCAN is typically 20 to 30% too narrow, by our tests."], "caution": "Some of these results are doubtful; see the notes after them.", "values": {"stable_charges": null, "transition_levels": null, "formation_energy_with_fermi_level_at_valence_band_top_eV": null, "formation_energy_with_fermi_level_in_mid_gap_eV": null}, "structure": {"cell": {"a": 12.033, "b": 4.343, "c": 6.583}, "sites": [["Sr", "4c", 0, 0.2382, 0.25], ["B", "8d", 0.1943, 0.3305, 0.6262], ["O", "8d", 0.091, 0.2364, 0.5944], ["O", "8d", 0.2112, 0.3503, 0.1471]], "relaxed_in": "r²SCAN", "starting_structure": "a measured one from the Crystallography Open Database"}, "ground_state": {"method": "r²SCAN", "program": "our DFT code", "energy_above_hull_meV_per_atom": 7, "magnetic_order": "none"}, "notes_on_the_results": {"notes": ["The band edges are HSE06's, by our DFT code, 6.8 eV apart. Aligned by the mean electrostatic potential, HSE06's valence-band top lies 0.86 eV below r²SCAN's, and its conduction-band bottom 0.35 eV above r²SCAN's, whose gap is 5.62 eV with the supercell's settings. Unless it is said below, a deep level stays put while those edges move, so its depth changes by that edge's shift.", "The defect's levels aren't settled, since at a charge of +1 a run didn't finish or didn't settle.", "The study goes on without counting those runs of the defect, so none of the numbers below is settled. As the Fermi level rises through the gap, the defect's charge goes from 0 to −1. (0/−1) lies 2.11 eV above the valence-band top and 4.72 eV below the conduction-band bottom: its hole traps itself on a single O (one with 1 B and 2 Sr neighbours). That comes from the closed shell's own orbital, counted from the band edge, which avoids the self-interaction that spreads such a carrier. This level moves with that edge, so HSE06's shift is no part of its depth. A missing state could only deepen the acceptor level.", "At a charge of −1, it has 5 O at 1.98 to 2.87 Å, where Sr had 8 O at 2.52 to 2.73 Å (of which 3 O are now 2.92 to 3.51 Å away), and lies 0.7 Å off the site. At a charge of 0 the defect has the trapped hole. 85% of its orbital is on one O. The O's bond to B, of 1.31 Å, lengthens by 0.06 Å, and its 2 bonds to Sr, of 2.42 to 2.48 Å, lengthen by between 0.18 and 0.26 Å. Farther out, one Li at 3.50 Å moves most, by 0.31 Å.", "Formation energy, not settled: 1.26 eV with the Fermi level in mid-gap (2.56 eV at the valence-band top and −2.16 eV at the conduction-band bottom), under the conditions of growth that favour the defect most, with chemical potentials, counted from the elements at 0 K, of −2.97 eV for Li and −5.72 eV for Sr, in equilibrium with O₂ gas at 1000 K and 1 bar and solid Li₂Sr₄B₁₂O₂₃ from the Materials Project. Where the energy is below zero, the defect would form until it had moved the Fermi level.", "At a charge of 0 the defect can capture an electron from the conduction-band bottom, which frees 4.72 eV. Its luminescence isn't settled, since its levels aren't, so these numbers are only for information. The atoms then move, by 3.3 amu^½ Å in mass-weighted distance, and give 1.34 eV to phonons, so the emission peaks at 3.38 eV. Of that relaxation, 0.37 eV is the correction for the cell's size, mostly for the ions' polarisation beyond it. The motion and its forces are only those within the cell. By the forces that set off that motion, the phonons' mean energy is 109 meV, and so the Huang–Rhys factor is 12. That makes the band 0.90 eV wide at half its height in the cold, and 0.92 eV at 300 K. The two states' parabolas cross 2.1 eV up, which is the classical barrier to capture without light. Any error in HSE06's gap passes into these energies.", "At a charge of +1 at least one starting structure didn't settle, or rearranged the whole cell, and is left out.", "The remaining notes are on the crystal's structure and ground state.", "The crystal lies 7 meV per atom above another structure of this formula, one built by analogy with a form of SrB₂S₄, in space group P2_1/c."]}, "run_times": {"this_property": ["Our DFT code, r²SCAN single point (28 atoms, 24 k-points): 12 s on 4 vCPUs (Intel Xeon 6975P-C).", "Our DFT code, HSE06 single point with band energies (28 atoms, 30 k-points, bands at 1 k-point): 88 s on 16 vCPUs (AMD EPYC).", "Our DFT code, r²SCAN single point with band energies (28 atoms, 64 k-points, bands at 4 k-points): 18 s on 4 vCPUs (AMD EPYC).", "Our DFT code, r²SCAN DFPT Γ-point phonons, permittivity and Born charges with their ground state (28 atoms, 24 k-points, further k-points of its own for the field's response): 5 s on one H100 GPU.", "pydefect, finite-size charge corrections, 16 runs: 2 to 4 s each on 4 vCPUs, summing to 41 s.", "Its runs, timed or not, include those on the perfect crystal, and any on an element, but not those behind its hull of competing phases."]}}